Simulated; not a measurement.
{"formula": "Cu5Ge2Te7", "space_group": "C2", "property": "electric field gradients and quadrupole couplings", "method": {"name": "r²SCAN+rVV10", "program": "dft", "known_error": "In our tests on 74 crystals, 83 quadrupole couplings of various elements lay typically 10% from the measured ones, and within 25% four times in five, though small ones can be far off."}, "notes": ["The gradients are for atoms at rest. Vzz is the tensor's principal value of largest size. A coupling is the size of eQVzz/h, for the isotope's tabulated quadrupole moment Q (Stone, IAEA, INDC(NDS)-0833, 2021). A site's number counts its element's sites in the structure's order.", "Spin–orbit coupling is left out, which can move the gradients at and beside Te. In our tests it moved some heavy elements' by next to nothing, and Bi's in Bi₂Se₃ by over half.", "At Ge, Te1, Te2, Te3 and Te4, a coarser mesh of k-points may change the gradient by up to a quarter, or by 0.04 × 10²¹ V/m² where it is small."], "caution": "Some of these results are doubtful; see the notes after them.", "structure": {"cell": {"a": 13.227, "b": 5.932, "c": 9.366, "beta": 98.14}, "sites": [["Cu", "2a", 0, 0, 0], ["Cu", "4c", 0.1438, 0.0088, 0.4303], ["Cu", "4c", 0.2133, 0.5031, 0.1424], ["Ge", "4c", 0.0726, 0.4933, 0.7206], ["Te", "2b", 0, 0.766, 0.5], ["Te", "4c", 0.0766, 0.2427, 0.2117], ["Te", "4c", 0.1459, 0.76, 0.9344], ["Te", "4c", 0.2202, 0.2481, 0.6425]], "relaxed_in": "r²SCAN+rVV10", "starting_structure": "a guess, made by putting other elements into another crystal's structure, and relaxing or resizing it with learned potentials"}, "values": {"sites": {"Cu1": {"Vzz_1e21_V_per_m2": 1.34, "asymmetry": 0.03, "Vzz_axis": "at 49° to its shortest bond (to Te)", "isotope": "63Cu", "quadrupole_coupling_size_MHz": 7.14, "highest_NQR_line_MHz": 3.57}, "Cu2": {"Vzz_1e21_V_per_m2": 0.85, "asymmetry": 0.48, "Vzz_axis": "at 77° to its shortest bond (to Te)", "isotope": "63Cu", "quadrupole_coupling_size_MHz": 4.52, "highest_NQR_line_MHz": 2.34}, "Cu3": {"Vzz_1e21_V_per_m2": -0.89, "asymmetry": 0.15, "Vzz_axis": "at 54° to its shortest bond (to Te)", "isotope": "63Cu", "quadrupole_coupling_size_MHz": 4.75, "highest_NQR_line_MHz": 2.39}, "Ge": {"Vzz_1e21_V_per_m2": 4.36, "asymmetry": 0.07, "isotope": "73Ge", "quadrupole_coupling_size_MHz": 20.7, "highest_NQR_line_MHz": 3.44}, "Te1": {"Vzz_1e21_V_per_m2": -40.8, "asymmetry": 0.61}, "Te2": {"Vzz_1e21_V_per_m2": 45.4, "asymmetry": 0.01}, "Te3": {"Vzz_1e21_V_per_m2": 45.4, "asymmetry": 0.07}, "Te4": {"Vzz_1e21_V_per_m2": 44.6, "asymmetry": 0.09}}}, "ground_state": {"method": "r²SCAN+rVV10", "program": "dft", "energy_above_hull_meV_per_atom": 1, "magnetic_order": "none"}, "notes_on_the_results": {"notes": ["At Cu1, a coarser mesh of k-points changes the gradient by 7%.", "At Cu2, a coarser mesh of k-points changes the gradient by 6%.", "At Cu3, a coarser mesh of k-points changes the gradient by 10%.", "By Löwdin's projections, Cu1's d orbitals hold 9.78 electrons, and dxy + dx²−y² − (dxz + dyz)/2 − dz² is +0.02, with z along the axis of Vzz; Cu2's d orbitals hold 9.79 electrons, and dxy + dx²−y² − (dxz + dyz)/2 − dz² is 0.00, with z along the axis of Vzz; Cu3's d orbitals hold 9.78 electrons, and dxy + dx²−y² − (dxz + dyz)/2 − dz² is −0.02, with z along the axis of Vzz. These counts move charge from anions to cations, so they compare only between sites with like neighbours, and to about 0.03 electron. A positive imbalance makes Vzz more positive, but uneven p orbitals, which aren't counted, often outweigh it."]}, "run_times": {"this_property": ["r²SCAN+rVV10 single point with electric field gradients, 2 runs (14 atoms): 36 s (240 k-points) and 68 s (576 k-points) on 16 vCPUs (AMD EPYC).", "r²SCAN+rVV10 single point (14 atoms, 240 k-points): 58 s on 16 vCPUs (AMD EPYC).", "Together these used 43 vCPU-minutes."]}}